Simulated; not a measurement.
{"formula": "Cs2W3O9(TeO3)", "space_group": "P6_3", "property": "the electronic and static permittivities, Born charges and optical vibrations at Γ", "method": {"name": "the dielectric response, starting from the crystal as relaxed in r²SCANh", "program": "our DFT code", "run_in": "r²SCANh", "by_quantity": ["birefringence: r²SCANh, of the electrons alone, at long wavelengths; in size", "refractive index: r²SCANh, of the electrons alone, at long wavelengths"], "in_general": "Perturbation theory gives the electronic permittivity and, except in most magnets, the Born charges. Where it can't take the ground state's functional, another stands in. Harmonic vibrations give the ions' part. Against measurements, r²SCAN's electronic permittivity was typically 5% off (HSE06's 2%), at worst 31% high or 66% low, and the top frequency 3%. Across 120 crystals, r²SCAN's static permittivity was typically 4% off below 20, and 21% above. Our DFT code gives the electrons' response and force constants. A repeat uses VASP. Our own scripts take slopes where runs give only forces or Berry phases, impose symmetry and sum rules, find the modes, and apply Gonze and Lee's formulas.", "caveats": ["Our DFT code calculated the response to a field and the vibrations at Γ by perturbation theory in r²SCANh, for the relaxed crystal. The force constants come from a coarser k-mesh than usual, and are corrected by the change that r²SCAN shows between the two. The field's k-mesh was a little too coarse. So the response is corrected by two thirds of the change that r²SCAN shows from that mesh to a converged one, since HSE06's electronic permittivity changed by about that share in our tests.", "Those differ slightly, which adds to the error of any difference between the runs, and can by itself fail a check."]}, "structure": {"cell": {"a": 7.319, "c": 12.551}, "sites": [["Cs", "2b", "1/3", "2/3", 0], ["Cs", "2b", "1/3", "2/3", 0.3615], ["W", "6c", 0.1465, 0.3382, 0.6668], ["Te", "2a", 0, 0, 0.4321], ["O", "6c", 0.09, 0.5482, 0.6302], ["O", "6c", 0.1218, 0.2481, 0.1748], ["O", "6c", 0.1271, 0.8665, 0.5032], ["O", "6c", 0.1927, 0.3864, 0.8022]], "relaxed_in": "r²SCANh", "starting_structure": "a measured one from the Crystallography Open Database"}, "values": {"electronic_permittivity": 3.89, "static_permittivity": 20.3, "refractive_index": 1.971, "birefringence": 0.14, "lowest_optical_vibration_at_Γ_in_cm⁻¹": 27, "highest_vibration_at_Γ_without_the_longitudinal_shift_in_cm⁻¹": 992, "highest_vibration_at_Γ_with_the_longitudinal_shift_in_cm⁻¹": 992}, "notes_on_the_results": {"notes": ["Our DFT code calculated the response to a field and the vibrations at Γ by perturbation theory in r²SCANh, for the relaxed crystal. The force constants come from a coarser k-mesh than usual, and are corrected by the change that r²SCAN shows between the two. The field's k-mesh was a little too coarse. So the response is corrected by two thirds of the change that r²SCAN shows from that mesh to a converged one, since HSE06's electronic permittivity changed by about that share in our tests. Uncorrected, its mean is 3.83.", "Electronic permittivity ε∞, with the ions held: 4.07 in the plane of a and b and 3.52 along c, with a mean of 3.89. Well below the gap and above the vibrations, the mean gives a refractive index of 1.971, and the birefringence is 0.140, with the lower index for a field along c.", "Born charges in e, as means over directions, with their range over an element's sites: Cs +1.41 to +1.48, W +7.40, Te +3.59, O −2.91 to −1.83.", "Static permittivity, with the ions free and the cell held: 25.6 in the plane of a and b and 9.74 along c, with a mean of 20.3. Of the 16.4 that the ions add to the mean, 3.01 comes from the vibration at 181 cm⁻¹ (kinetic energy 60% O and 37% W), 2.39 from that at 97 cm⁻¹ (45% W, 34% Te and 17% O) and 2.34 from that at 142 cm⁻¹ (51% W, 37% O and 13% Te). The lowest vibration that adds 0.1 or more is at 45 cm⁻¹ (87% Cs), and adds 0.88. The polar vibrations' mean frequency, weighted by what each adds and taken over inverse squares, is 107 cm⁻¹.", "Optical vibrations at Γ, without the longitudinal shift, run from 27 to 992 cm⁻¹, and number 105. The lowest one's kinetic energy is 47% Cs, 34% W and 13% O, and the highest one's 98% O. With the field that a long polar wave brings, the highest frequency in any direction is 992 cm⁻¹."]}, "run_times": {"this_calculation": ["Our DFT code, r²SCANh DFPT Γ-point phonons with their ground state (36 atoms, 18 k-points): 75 min on 32 vCPUs (AMD EPYC).", "Our DFT code, r²SCAN DFPT Γ-point phonons with their ground state, 2 runs (36 atoms): 91 s (18 k-points) and 3.2 min (32 k-points) on 16 vCPUs.", "Our DFT code, r²SCANh single point (36 atoms, 2×2×2 k-mesh): 20 s on 16 vCPUs (AMD EPYC).", "Our DFT code, r²SCANh DFPT permittivity and Born charges with their ground state (36 atoms, 2×2×2 k-mesh): 8.3 min on 32 vCPUs (Intel Xeon).", "Our DFT code, r²SCAN DFPT permittivity and Born charges with their ground state (36 atoms, 2×2×2 k-mesh): 2.4 min on 16 vCPUs (Intel Xeon).", "Our DFT code, r²SCAN DFPT permittivity and Born charges with their ground state (36 atoms, 32 k-points, 32-point k-mesh for the density and further k-points of its own for the field's response): 57 s on 16 vCPUs (Intel Xeon).", "Together these used 47 vCPU-hours."]}}